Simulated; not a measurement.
{"formula": "FeCrF6", "space_group": "R-3", "property": "infrared spectrum", "method": {"name": "r²SCAN+U (U = 2.5 eV on Fe and 1 eV on Cr), from the harmonic vibrations at Γ and the Born charges, with those charges from Berry phases, and with the electronic permittivity in HSE06", "program": "dft", "known_error": "In our tests of r²SCAN on 200 measured infrared and Raman lines of 41 crystals, half of the frequencies were within 1.6% and nine in ten within 7%, soft ones worst, but no intensity was compared with a measurement; none of those tests was on a magnet."}, "notes": ["In our tests HSE06's electronic permittivity was 5% below the measured one in MnO, and 7 to 25% below PBEsol+U's in four oxides.", "By symmetry, the optical modes are 3Ag + 3Eg, seen in Raman spectra alone; and 4Au + 4Eu, seen in infrared spectra alone.", "Only a few kinds of bond are examined in naming a mode's motion, so it may also stretch others.", "The lines are at their harmonic, transverse frequencies. Stability away from Γ wasn't calculated. Intensities are areas, averaged over directions and for a mole of the formula as it's written. A relative one has the largest as 100, and is null where symmetry forbids the line. Brackets give the direction of the field that is absorbed. Only the main shares of the kinetic energy are given.", "The remaining notes are on the crystal's structure and ground state.", "In our tests on five chlorides and bromides, the gap in r²SCAN with a U was up to 1.5 eV too narrow. We have tested no fluoride, whose gap may be several eV too narrow.", "r²SCAN+U can choose the wrong magnetic order, or give one to a crystal that really has none."], "structure": {"cell": {"a": 5, "c": 13.369}, "sites": [["Fe", "3a", 0, 0, 0], ["Cr", "3b", 0, 0, 0.5], ["F", "18f", 0.0035, 0.3796, 0.2494]], "relaxed_in": "r²SCAN+U (U = 2.5 eV on Fe and 1 eV on Cr)", "starting_structure": "a calculated one from the Alexandria database"}, "values": {"infrared_active_lines": 8, "strongest_line_cm-1": 520, "its_intensity_km_per_mol": 1527, "total_intensity_km_per_mol": 3476, "highest_polar_longitudinal_frequency_cm-1": 692, "lines": [{"frequency_cm-1": 139, "symmetry": "Eg", "relative_intensity": null, "raman_active": true, "kinetic_energy": "F 100%"}, {"frequency_cm-1": 188, "symmetry": "Eu (⊥ c)", "relative_intensity": 3, "raman_active": false, "kinetic_energy": "F 95%"}, {"frequency_cm-1": 221, "symmetry": "Au (∥ c)", "relative_intensity": 9, "raman_active": false, "kinetic_energy": "F 69%, Fe 30%"}, {"frequency_cm-1": 235, "symmetry": "Ag", "relative_intensity": null, "raman_active": true, "kinetic_energy": "F 100%"}, {"frequency_cm-1": 244, "symmetry": "Eu (⊥ c)", "relative_intensity": 22, "raman_active": false, "kinetic_energy": "F 45%, Fe 37%, Cr 18%"}, {"frequency_cm-1": 246, "symmetry": "Au (∥ c)", "relative_intensity": 9, "raman_active": false, "kinetic_energy": "F 78%, Cr 17%"}, {"frequency_cm-1": 283, "symmetry": "Ag", "relative_intensity": null, "raman_active": true, "kinetic_energy": "F 100%"}, {"frequency_cm-1": 311, "symmetry": "Eg", "relative_intensity": null, "raman_active": true, "kinetic_energy": "F 100%"}, {"frequency_cm-1": 405, "symmetry": "Eu (⊥ c)", "relative_intensity": 19, "raman_active": false, "kinetic_energy": "Cr 36%, F 32%, Fe 32%", "motion": "stretches Fe–F"}, {"frequency_cm-1": 410, "symmetry": "Au (∥ c)", "relative_intensity": 4, "raman_active": false, "kinetic_energy": "Fe 39%, Cr 34%, F 27%", "motion": "stretches Fe–F"}, {"frequency_cm-1": 484, "symmetry": "Eg", "relative_intensity": null, "raman_active": true, "kinetic_energy": "F 100%", "motion": "stretches Cr–F and Fe–F"}, {"frequency_cm-1": 513, "symmetry": "Au (∥ c)", "relative_intensity": 61, "raman_active": false, "kinetic_energy": "F 73%, Cr 25%", "motion": "stretches Cr–F"}, {"frequency_cm-1": 520, "symmetry": "Eu (⊥ c)", "relative_intensity": 100, "raman_active": false, "kinetic_energy": "F 76%, Cr 22%", "motion": "stretches Cr–F"}, {"frequency_cm-1": 631, "symmetry": "Ag", "relative_intensity": null, "raman_active": true, "kinetic_energy": "F 100%", "motion": "stretches Cr–F and Fe–F"}]}, "ground_state": {"method": "r²SCAN+U", "program": "dft", "energy_above_hull_meV_per_atom": 3, "magnetic_order": "ferrimagnetic"}, "notes_on_the_results": {"notes": ["The Born charges, as means over directions and each element's atoms, are 3.88 for Fe, 3.42 for Cr and −1.22 for F. A line's dipole needn't follow from the mean Born charges, since their principal values run from −2.39 to −0.59 for F."]}, "run_times": {"this_property": ["r²SCAN+U finite-difference Γ-point phonons with their ground state (8 atoms, 196 k-points, spin-polarised): 32 s on 16 vCPUs (AMD EPYC).", "r²SCAN+U single point with Berry-phase polarisation (8 atoms, 6×6×6 k-mesh, spin-polarised): 7 s on 4 vCPUs (AMD EPYC).", "r²SCAN+U single point with Berry-phase polarisation, 8 runs (8 atoms, 6×6×6 k-mesh, spin-polarised): 14 to 29 s each on 16 vCPUs (Intel Xeon), summing to 2.4 min.", "HSE06 single point (8 atoms, 4×4×4 k-mesh, spin-polarised): 10 s on 16 vCPUs (AMD EPYC).", "HSE06 DFPT permittivity and Born charges with their ground state (8 atoms, 4×4×4 k-mesh, further k-points of its own for the field's response, spin-polarised): 76 s on 16 vCPUs (AMD EPYC).", "Together these used 70 vCPU-minutes."]}}